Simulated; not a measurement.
{"formula": "Sr2VN3", "space_group": "C2/c", "property": "large polarons", "method": {"name": "r²SCAN, by Fröhlich's model and Feynman's solution of it, from the band masses, the Born charges and the vibrations at Γ", "program": "dft", "known_error": "In our tests on six simple semiconductors and halides, the electrons' coupling lay within 20% of the value that follows from measurements in five (listed by Devreese, arXiv:cond-mat/0004497) and was half of it in CuCl (whose measured phonon we took from memory), and holes, edges of d or f bands and compounds of Pb, Bi or Po weren't tested."}, "notes": ["Masses are in electron masses, at the polar phonons' energy from each band edge, and α is the Fröhlich coupling. The model leaves out short-range forces, which can trap a carrier whatever its α.", "Here k is in the reciprocal vectors of the cell that is given.", "The remaining notes are on the crystal's structure and ground state.", "The gap in r²SCAN is typically 20 to 30% too narrow, by our tests."], "values": {"electron_frohlich_coupling": 1.91, "electron_polaron_binding_meV": 99, "electron_polaron_mass_m_e": 1.3, "hole_frohlich_coupling": 2.55, "hole_polaron_binding_meV": 132, "hole_polaron_mass_m_e": 2.8, "mean_longitudinal_polar_phonon_meV": 50}, "structure": {"cell": {"a": 5.703, "b": 10.987, "c": 12.296, "beta": 90.75}, "sites": [["Sr", "8f", 0.2456, 0.1109, 0.4228], ["Sr", "8f", 0.2464, 0.1973, 0.8539], ["V", "8f", 0.2449, 0.4978, 0.3359], ["N", "4e", 0, 0.0237, 0.25], ["N", "4e", 0, 0.5516, 0.25], ["N", "8f", 0.2239, 0.3399, 0.3666], ["N", "8f", 0.2394, 0.0894, 0.0467]], "relaxed_in": "r²SCAN", "starting_structure": "a calculated one from the Materials Project"}, "ground_state": {"method": "r²SCAN", "program": "dft", "energy_above_hull_meV_per_atom": 0, "magnetic_order": "none"}, "notes_on_the_results": {"notes": ["ε∞ is 6.10 and ε₀ is 18.2, and 1/ε∞ − 1/ε₀, as a mean over directions, is 0.108. The longitudinal polar modes that screen most lie between 19 and 107 meV. One mean stands for them only roughly.", "Electrons, at Γ: the conductivity mass is 0.81, and α uses ⟨√m⟩² = 1.0. Summed over the polar modes, α is 1.91, and with a mean phonon of 50 meV the length √(ħ/2mω) is 8.6 Å. The polaron is bound by 98.6 meV, and its mass is 1.3. With the band's anisotropy, the coupling is taken to add to the polaron's mass as α = 2.51 would in a round band. By direction and band, the masses run from about 0.37 to 3.1 or more, so one mass stands for them only roughly.", "Holes, at a point near k = (0.04, 0, 0.02): the conductivity mass is 1.6, and α uses ⟨√m⟩² = 1.8. Summed over the polar modes, α is 2.55, and with a mean phonon of 50 meV the length √(ħ/2mω) is 6.6 Å. The polaron is bound by 132 meV, and its mass is 2.8. By direction and band, the masses run from about 1.1 to 3.4 or more, so one mass stands for them only roughly. At 0.36 Å⁻¹ from this edge the band is still within 0.05 eV of it, where even the heaviest fitted mass would put it 0.14 eV away. So these carriers are heavier along that way than the model takes them to be, and their values are rough."]}, "run_times": {"this_property": ["r²SCAN DFPT Γ-point phonons, permittivity and Born charges with their ground state (24 atoms, 48 k-points, further k-points of its own for the field's response): 99 s on 16 vCPUs (AMD EPYC).", "r²SCAN single point with band energies, 2 runs (24 atoms, 30 k-points): 18 s (bands at 105 k-points) and 28 s (bands at 197 k-points) on 16 vCPUs (AMD EPYC).", "r²SCAN single point with band energies, 6 runs (24 atoms, 30 k-points): from 15 s (bands at 1 k-point) to 21 s (bands at 8 k-points) on 4 vCPUs (AMD EPYC), summing to 1.9 min.", "Together these used 46 vCPU-minutes."]}}